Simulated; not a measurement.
{"formula": "TlPbGeCl5", "space_group": "C2/c", "property": "Bader charges", "method": {"name": "r²SCAN+rVV10, with Bader's analysis of the density", "program": "our DFT code", "known_error": "In our tests on over 100 crystals, our DFT code's and VASP's mean charges of an element differed by 0.01 e in the median, and by about 0.3 e at most, in perchlorates, where our DFT code's match a calculation with all the electrons."}, "notes": ["Sites are numbered by element in the order of the structure's list, and are given only where an element's atoms differ by 0.05 e or more.", "A Bader charge is not an oxidation state: in a salt it's usually smaller, and in an alloy it also counts how the atoms share the space.", "Our own script averages the atoms' charges, and gives any maximum of the density on a bond between two like atoms of a non-metal or metalloid to those atoms.", "The values leave out spin–orbit coupling.", "The remaining notes are on the crystal's structure and ground state.", "Without spin–orbit coupling, the gap in r²SCAN+rVV10 of a halide of Tl or Pb is typically about 10% too narrow.", "With spin–orbit coupling a gap in r²SCAN+rVV10 is usually too narrow, so it needn't be nearer the real one than the gap without."], "structure": {"cell": {"a": 10.164, "b": 11.219, "c": 9.426, "beta": 112.43}, "sites": [["Tl", "4e", 0, 0.0809, 0.25], ["Pb", "4c", 0.25, 0.25, 0], ["Ge", "4e", 0, 0.4943, 0.25], ["Cl", "4e", 0, 0.8111, 0.25], ["Cl", "8f", 0.0157, 0.3477, 0.0769], ["Cl", "8f", 0.2181, 0.0092, 0.0952]], "relaxed_in": "r²SCAN+rVV10", "starting_structure": "a calculated one from the Alexandria database"}, "values": {"mean_charges_e": {"Tl": 0.77, "Pb": 1.34, "Ge": 1.16, "Cl": -0.65}, "charges_of_unlike_sites_e": {"Cl1": -0.68, "Cl2": -0.63, "Cl3": -0.67}, "mean_basin_volumes_Å3": {"Tl": 32.7, "Pb": 24.6, "Ge": 18.8, "Cl": 32.0}}, "ground_state": {"method": "r²SCAN+rVV10", "program": "our DFT code", "energy_above_hull_meV_per_atom": 93, "magnetic_order": "none"}, "notes_on_the_results": {"notes": ["The basins leave out 5% of the cell, where the density is under 0.001 electrons per bohr³."]}, "run_times": {"this_property": ["Our DFT code, r²SCAN+rVV10 single point with Bader charges (16 atoms, 96 k-points): 23 s on 16 vCPUs (Intel Xeon)."]}}